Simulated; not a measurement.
{"formula": "Ir2FeAl", "space_group": "P4/mmm", "property": "orbital make-up of the electronic states", "method": {"name": "r²SCAN, with Löwdin's projections of the states", "program": "our DFT code", "known_error": "In our tests on 61 crystals, our DFT code and VASP agreed within 0.05 eV on a centre and 1 point on a share nine times in ten, but another choice of orbitals often changes a share by 10 to 60% of itself, and typically moves a centre by 0.1 eV, or by 0.3 for an early metal's d and 0.7 for a metal's p."}, "notes": ["Our DFT code projects the states on free atoms' orbitals, made orthogonal by Löwdin's method, and our own script averages over energy, so counts and shares are approximate.", "A shell's centre is the mean energy of the middle 80% of its filled states, over all its element's atoms, and its marks are the means around their 10% and 90% points. Its count includes its share of the bonds, so a formally empty shell has one too.", "Energies are from the Fermi level, and states are counted down to −12 eV, or −17 for Al 3p. A shell may have gaps between its marks, so its centre is a mean and needn't be a level. Weight in a distant band can pull a mark far out, and the centre too.", "Densities of states are of both spins, and are converged to about 5%, except beside narrow peaks and in dips. Those at the Fermi level are averaged over about 0.1 eV, so beside a steep edge they take in its tail.", "The rest of the states lies in shells that aren't named, such as most elements' outer s, or in no orbital, as between the atoms. Most metals' empty p shells aren't projected on, so their neighbours' counts and shares take in part of that weight.", "These states are calculated without spin–orbit coupling, which would split Ir 5d.", "The remaining notes are on the crystal's structure and ground state.", "r²SCAN puts the magnetic metals Cr, Fe and Co too low in energy beside many of their compounds, so one that has been made can seem unstable, most of all where that element is among its competing phases.", "r²SCAN can give a metal moments that are too large, or that the real one lacks, and can choose the wrong order."], "values": {"filled_shells": {"Ir 5d": {"electrons_per_atom": 8.2, "centre_eV": -3.7, "lower_mark_eV": -6.3, "upper_mark_eV": -1.5}, "Fe 3d": {"electrons_per_atom": 6.4, "centre_eV": -4.19, "lower_mark_eV": -6.2, "upper_mark_eV": -1.6}, "Al 3p": {"electrons_per_atom": 2.3, "centre_eV": -5.19, "lower_mark_eV": -8.8, "upper_mark_eV": -1.9}}, "states_at_the_fermi_level_per_eV_per_atom": 0.27, "mean_states_per_eV_per_atom_in_ranges_from_the_fermi_level": {"−1.5 to 0 eV": 0.41, "−0.3 to 0 eV": 0.28, "0 to 0.3 eV": 0.34, "0 to 1.5 eV": 0.85}, "shares_at_the_fermi_level_percent": {"Fe 3d": 50, "Ir 5d": 34, "Al 3p": 6, "the rest": 11}, "states_at_the_fermi_level_per_eV_per_atom_of_its_element": {"Ir 5d": 0.18, "Fe 3d": 0.55, "Al 3p": 0.064}}, "structure": {"cell": {"a": 2.996, "c": 6.018}, "sites": [["Ir", "2g", 0, 0, 0.2523], ["Fe", "1c", 0.5, 0.5, 0], ["Al", "1d", 0.5, 0.5, 0.5]], "relaxed_in": "r²SCAN", "starting_structure": "a calculated one from the Alexandria database"}, "ground_state": {"method": "r²SCAN", "program": "our DFT code", "energy_above_hull_meV_per_atom": 29, "magnetic_order": "ferromagnetic"}, "notes_on_the_results": {"notes": ["Within 1.5 eV of the Fermi level the density of states, per eV and atom and averaged over about 0.1 eV, is highest (1.44) at +0.70 eV. Within 1.5 eV of the Fermi level it is lowest (0.21) at −0.65 eV.", "The remaining notes are on the crystal's structure and ground state.", "The crystal lies 29 meV per atom above another structure of this formula, one from our own calculations in space group P4/mmm too but with its atoms arranged differently."]}, "run_times": {"this_property": ["Our DFT code, r²SCAN single point with density of states (4 atoms, 864 k-points, 5,324-point k-mesh for the density of states, spin-polarised): 74 s on 4 vCPUs (Intel Xeon)."]}}